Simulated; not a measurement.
{"formula": "Ta2NiRu", "space_group": "I4/mmm", "property": "orbital make-up of the electronic states", "method": {"name": "r²SCAN, with Löwdin's projections of the states", "program": "our DFT code", "known_error": "In our tests on 61 crystals, our DFT code and VASP agreed within 0.05 eV on a centre and 1 point on a share nine times in ten, but another choice of orbitals often changes a share by 10 to 60% of itself, and typically moves a centre by 0.1 eV, or by 0.3 for an early metal's d and 0.7 for a metal's p."}, "notes": ["Our DFT code projects the states on free atoms' orbitals, made orthogonal by Löwdin's method, and our own script averages over energy, so counts and shares are approximate.", "A shell's centre is the mean energy of the middle 80% of its filled states, over all its element's atoms, and its marks are the means around their 10% and 90% points. Its count includes its share of the bonds, so a formally empty shell has one too.", "Energies are from the Fermi level, and states are counted down to −12 eV, or −17 for Ta 5d. A shell may have gaps between its marks, so its centre is a mean and needn't be a level. Weight in a distant band can pull a mark far out, and the centre too.", "Densities of states are of both spins, and are converged to about 5%, except beside narrow peaks and in dips. Those at the Fermi level are averaged over about 0.1 eV, so beside a steep edge they take in its tail.", "The rest of the states lies in shells that aren't named, such as most elements' outer s, or in no orbital, as between the atoms. Most metals' empty p shells aren't projected on, so their neighbours' counts and shares take in part of that weight.", "These states are calculated without spin–orbit coupling, which would split Ta 5d."], "structure": {"cell": {"a": 4.043, "c": 7.297}, "sites": [["Ta", "4d", 0, 0.5, 0.25], ["Ni", "2a", 0, 0, 0], ["Ru", "2b", 0, 0, 0.5]], "relaxed_in": "r²SCAN", "starting_structure": "a calculated one from the Alexandria database"}, "values": {"filled_shells": {"Ta 5d": {"electrons_per_atom": 4.0, "centre_eV": -2.77, "lower_mark_eV": -5.0, "upper_mark_eV": -0.4}, "Ni 3d": {"electrons_per_atom": 8.8, "centre_eV": -2.2, "lower_mark_eV": -3.8, "upper_mark_eV": -0.9}, "Ru 4d": {"electrons_per_atom": 7.3, "centre_eV": -3.11, "lower_mark_eV": -4.9, "upper_mark_eV": -1.2}}, "states_at_the_fermi_level_per_eV_per_atom": 0.63, "mean_states_per_eV_per_atom_in_ranges_from_the_fermi_level": {"−1.5 to 0 eV": 0.92, "−0.3 to 0 eV": 0.72, "0 to 0.3 eV": 0.61, "0 to 1.5 eV": 0.75}, "shares_at_the_fermi_level_percent": {"Ta 5d": 61, "Ni 3d": 15, "Ru 4d": 13, "the rest": 11}, "states_at_the_fermi_level_per_eV_per_atom_of_its_element": {"Ta 5d": 0.77, "Ni 3d": 0.37, "Ru 4d": 0.33}}, "ground_state": {"method": "r²SCAN", "program": "our DFT code", "energy_above_hull_meV_per_atom": 112, "magnetic_order": "none"}, "notes_on_the_results": {"notes": ["Within 1.5 eV of the Fermi level the density of states, per eV and atom and averaged over about 0.1 eV, is highest (1.11) at −1.30 eV. Within 1.5 eV of the Fermi level it is lowest (0.61) at +0.20 eV."]}, "run_times": {"this_property": ["Our DFT code, r²SCAN single point with density of states (4 atoms, 10×10×10 k-mesh, 19×19×19 k-mesh for the density of states): 49 s on 4 vCPUs (Intel Xeon)."]}}